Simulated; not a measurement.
{"formula": "CuZn2GaSe4", "space_group": "I-42m", "property": "surface energy and band edges", "of": {"face": "(1 0 1)", "termination": "half a plane of Cu, with Se at 0.64 Å beneath it as cut"}, "method": {"name": "r²SCAN on a slab, with HSE06 for the band edges that are marked so", "program": "dft", "known_error": "In our tests on ten faces, ionisation energies were on average 0.4 eV off in HSE06 and 0.8 in r²SCAN, and up to 1.1 and 1.7 too low (MgO), and seven faces' affinities 0.3 and 0.4 eV off on average, and up to 0.9 and 1.2; the surface energy is untested."}, "notes": ["The cut leaves half of one plane on each side, and a face that ends in a whole plane can have very different values.", "The cut breaks 5.7 Cu–Se (2.42 Å) and 5.7 Zn–Se (2.45 Å) bonds per nm², for the two new faces together.", "The slab is bare and stoichiometric. A learned potential (PET-OMat) chose its cut and starting positions, from which r²SCAN relaxed it, with its middle held. A reconstruction may have been missed.", "The remaining notes are on the crystal's structure and ground state.", "r²SCAN puts Cu's and Ag's filled d levels too high, so such a compound's gap is typically 0.6 to 1.1 eV too narrow, and can close."], "caution": "Some of these results are doubtful; see the notes after them.", "values": {"surface_energy_J_per_m2": 0.52, "ionisation_energy_eV": 5.29, "electron_affinity_eV": 4.25, "ionisation_energy_hse06_eV": 5.82, "electron_affinity_hse06_eV": 4.01, "gap_at_face_eV": 1.04, "tensile_surface_stress_averaged_over_directions_N_per_m": -0.1, "outer_atoms_move_out_from_slab_middle_A": {"Cu": -0.94}}, "structure": {"cell": {"a": 5.641, "c": 11.197}, "sites": [["Cu", "2a", 0, 0, 0], ["Zn", "4d", 0, 0.5, 0.25], ["Ga", "2b", 0, 0, 0.5], ["Se", "8i", 0.2492, 0.2492, 0.1226]], "relaxed_in": "r²SCAN", "starting_structure": "a calculated one from the Materials Project", "slab": {"atoms": 64, "thickness_A": 20.2, "surface_cell": {"a": 5.64, "b": 12.54, "gamma": 90.0}}}, "ground_state": {"method": "r²SCAN", "program": "dft", "energy_above_hull_meV_per_atom": 4, "magnetic_order": "none"}, "notes_on_the_results": {"notes": ["Relaxing moves Cu atoms by up to 1.0 Å, so the values are of a face that has rearranged, and may no longer end as it was cut."]}, "run_times": {"this_property": ["The learned potential PET-OMat, first guess at the structure, which DFT may not use (8 atoms): 10 s on 4 vCPUs (AMD EPYC).", "The learned potential PET-OMat, screening and relaxations of candidate slabs, 3 runs (at most 128 atoms): from 37 s (1 face) to 2.5 min (13 faces) on 16 vCPUs, summing to 4.6 min.", "r²SCAN single point, 4 runs (cell with vacuum): from 21 s (40 atoms, 9 k-points) to 56 s (64 atoms, 8 k-points) on 16 vCPUs (AMD EPYC), summing to 2.5 min.", "r²SCAN single point, 9 runs: from 11 s (8 atoms, 63 k-points) to 64 s (32 atoms, 16 k-points, cell with vacuum) on 4 vCPUs (AMD EPYC), summing to 4.9 min.", "r²SCAN relaxation in a fixed cell, 6 runs (cell with vacuum): from 16 s (32 atoms, 9 k-points, 2 steps) to 85 s (64 atoms, 6 k-points, 4 steps) on 16 vCPUs (AMD EPYC), summing to 3.8 min.", "r²SCAN single point with band energies, 3 runs (cell with vacuum): from 38 s (32 atoms, 16 k-points, bands at 28 k-points) to 2.8 min (64 atoms, 8 k-points, bands at 18 k-points) on 16 vCPUs (AMD EPYC), summing to 4.2 min.", "r²SCAN single point with band energies (8 atoms, 75 k-points, bands at 1 k-point): 9 s on 4 vCPUs (AMD EPYC).", "HSE06 single point (8 atoms, 75 k-points): 19 s on 16 vCPUs (AMD EPYC).", "HSE06 single point, 3 runs (cell with vacuum): from 3.4 min (24 atoms, 4 k-points) to 93 min (48 atoms, 3 k-points) on 16 vCPUs (AMD EPYC), summing to 1.7 h.", "Together these used 31 vCPU-hours.", "These runs were for 3 cuts of its faces together."]}}